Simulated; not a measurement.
{"formula": "Ce3In", "space_group": "Pm-3m", "property": "magnetic moments under pressure", "method": {"name": "r²SCAN, from cells of slightly less and more volume with the shape and atoms relaxed, at 0 K", "program": "dft", "known_error": "In our tests of r²SCAN on three strongly magnetic metals, the net moment's fall with pressure was within 12% of the measured one in two of them, but three times too small in YFe₂, and in 29 crystals whose d ln m/d ln V was 1 or more, another meta-GGA found no magnetic order in half, and typically differed by a factor of two in the rest."}, "notes": ["The remaining notes are on the crystal's structure and ground state.", "r²SCAN leaves the 4f electron of trivalent Ce at the Fermi level, which can make an insulator a metal. A partly filled 4f shell has several states in r²SCAN, and a calculation can end in one that is up to 0.1 eV per atom above the lowest.", "r²SCAN can give a metal moments that are too large, or that the real one lacks, and can choose the wrong order."], "caution": "Some of these results are doubtful; see the notes after them.", "structure": {"cell": {"a": 4.897}, "sites": [["Ce", "3c", 0, 0.5, 0.5], ["In", "1a", 0, 0, 0]], "relaxed_in": "r²SCAN", "starting_structure": "a calculated one from the Materials Project"}, "values": {"log_moment_slope_with_log_volume": 1.54, "hydrostatic_bulk_modulus_GPa": 36.7}, "ground_state": {"method": "r²SCAN", "program": "dft", "energy_above_hull_meV_per_atom": 0, "magnetic_order": "ferromagnetic"}, "notes_on_the_results": {"notes": ["With 2% less and more volume (steps of 0.02 in ln V), and the shape and atoms relaxed, in the same magnetic order, the pressure changes by +0.73 and −0.74 GPa, which is a bulk modulus of 36.7 GPa.", "The integral of the spin density's size, which is 1.29 μB per atom, changes by −3.60% when squeezed and by +2.57% when stretched, so d ln m/d ln V is 1.54. The net moment changes by −0.151 and +0.104 μB per formula unit.", "Its elastic constants didn't settle whether the structure is mechanically stable, and these results are for it with its symmetry kept."]}, "run_times": {"this_property": ["r²SCAN relaxation in a fixed cell, 3 runs (4 atoms, 2,048 k-points, spin-polarised, 1 step): 23 to 34 s each on 16 vCPUs (AMD EPYC), summing to 83 s."]}}